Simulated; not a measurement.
{"formula": "(C8H12N2)(C2H2O4)", "space_group": "P-1", "property": "Bader charges", "method": {"name": "r²SCAN+rVV10, with Bader's analysis of the density", "program": "our DFT code", "known_error": "In our tests on over 100 crystals, our DFT code's and VASP's mean charges of an element differed by 0.01 e in the median, and by about 0.3 e at most, in perchlorates, where our DFT code's match a calculation with all the electrons."}, "notes": ["Sites are numbered by element in the order of the structure's list, and are given only where an element's atoms differ by 0.05 e or more.", "A Bader charge is not an oxidation state: in a salt it's usually smaller, and in an alloy it also counts how the atoms share the space.", "Our own script averages the atoms' charges, and gives any maximum of the density on a bond between two like atoms of a non-metal or metalloid to those atoms.", "The remaining notes are on the crystal's structure and ground state.", "In a crystal of molecules, the gap in r²SCAN+rVV10 was typically 35 to 45% narrower than by G₀W₀ in our tests."], "caution": "The crystal's structure or ground state is in some doubt; see the notes after the results.", "values": {"mean_charges_e": {"C": 0.56, "H": 0.14, "O": -1.23, "N": -1.32}, "charges_of_unlike_sites_e": {"C1": 1.74, "C2": 0.55, "C3": 0.56, "C4": -0.04, "C5": -0.02, "H1": 0.63, "H2": 0.06, "H3": 0.1, "H4": 0.04, "H5": 0.04, "H6": 0.04, "H7": 0.07}, "mean_basin_volumes_Å3": {"C": 7.9, "H": 5.2, "O": 17.8, "N": 14.0}}, "structure": {"cell": {"a": 3.67, "b": 8.268, "c": 8.523, "alpha": 81.48, "beta": 78.39, "gamma": 85.69}, "sites": [["C", "2i", 0.025, 0.4468, 0.0801], ["C", "2i", 0.1451, 0.955, 0.353], ["C", "2i", 0.1864, 0.8526, 0.4954], ["C", "2i", 0.3004, 0.9054, 0.191], ["C", "2i", 0.3843, 0.6892, 0.4917], ["H", "2i", 0.0547, 0.772, 0.8045], ["H", "2i", 0.1957, 0.5993, 0.4757], ["H", "2i", 0.2125, 0.7849, 0.1797], ["H", "2i", 0.2164, -0.0046, 0.0968], ["H", "2i", 0.3824, 0.3106, 0.6104], ["H", "2i", 0.3956, 0.1041, 0.8304], ["H", "2i", 0.4828, 0.6479, 0.604], ["O", "2i", 0.0781, 0.7029, 0.9133], ["O", "2i", 0.1461, 0.5, 0.1838], ["N", "2i", 0.0394, 0.8997, 0.6392]], "relaxed_in": "r²SCAN+rVV10", "starting_structure": "a measured one from the Crystallography Open Database"}, "ground_state": {"method": "r²SCAN+rVV10", "program": "our DFT code", "energy_above_hull_meV_per_atom": 154, "magnetic_order": "none"}, "notes_on_the_results": {"notes": ["The remaining notes are on the crystal's structure and ground state.", "Its volume ends 6% smaller than in the measured structure from which it began. The calculation leaves out thermal and zero-point expansion.", "Another structure of this formula, in space group P2_1/c, made of separate C₅H₇O₂N molecules, lies 20 meV per atom below the crystal."]}, "run_times": {"this_property": ["Our DFT code, r²SCAN+rVV10 single point with Bader charges (30 atoms, 160 k-points): 19 s on 16 vCPUs (AMD EPYC)."]}}